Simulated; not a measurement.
{"formula": "Rb5AuBi2", "space_group": "R-3m", "property": "Bader charges", "method": {"name": "r²SCAN+rVV10, with Bader's analysis of the density", "program": "our DFT code", "known_error": "In our tests on over 100 crystals, our DFT code's and VASP's mean charges of an element differed by 0.01 e in the median, and by about 0.3 e at most, in perchlorates, where our DFT code's match a calculation with all the electrons."}, "notes": ["Sites are numbered by element in the order of the structure's list, and are given only where an element's atoms differ by 0.05 e or more.", "A Bader charge is not an oxidation state: in a salt it's usually smaller, and in an alloy it also counts how the atoms share the space.", "Our own script averages the atoms' charges, and gives any maximum of the density on a bond between two like atoms of a non-metal or metalloid to those atoms.", "The values leave out spin–orbit coupling.", "The remaining notes are on the crystal's structure and ground state.", "The ground state's two gaps alone don't show whether spin–orbit coupling has inverted the bands.", "Without spin–orbit coupling, the gap in r²SCAN+rVV10 of a compound of Pb, Bi or Po can be far wider than the real one, as it is in PbTe and Bi₂Te₃.", "With spin–orbit coupling a gap in r²SCAN+rVV10 is usually too narrow, unless the bands are inverted, so it needn't be nearer the real one than the gap without."], "values": {"mean_charges_e": {"Rb": 0.7, "Au": -0.86, "Bi": -1.31}, "charges_of_unlike_sites_e": {"Rb1": 0.69, "Rb2": 0.73, "Rb3": 0.66}, "mean_basin_volumes_Å3": {"Rb": 32.9, "Au": 41.4, "Bi": 63.6}}, "structure": {"cell": {"a": 6.22, "c": 29.82}, "sites": [["Rb", "3a", 0, 0, 0], ["Rb", "6c", 0, 0, 0.1369], ["Rb", "6c", 0, 0, 0.2832], ["Au", "3b", 0, 0, 0.5], ["Bi", "6c", 0, 0, 0.4085]], "relaxed_in": "r²SCAN+rVV10", "starting_structure": "a calculated one from the Alexandria database"}, "ground_state": {"method": "r²SCAN+rVV10", "program": "our DFT code", "energy_above_hull_meV_per_atom": 0, "magnetic_order": "none"}, "run_times": {"this_property": ["Our DFT code, r²SCAN+rVV10 single point with Bader charges (8 atoms, 108 k-points): 33 s on 4 vCPUs (Intel Xeon)."]}}